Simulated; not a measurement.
{"formula": "SrLa4ON4", "space_group": "I4/m", "property": "elastic stiffness", "method": {"name": "r²SCAN, from the stresses under strains of about 1% with the atoms relaxed, at 0 K", "program": "dft", "known_error": "In our tests of r²SCAN on semiconductors and insulators without moments, the bulk modulus was typically 6% from the measured one (167 crystals), and the shear modulus 4%, mostly too high (57)."}, "notes": ["The constants are the independent ones, in Voigt's notation, with x along a and y in the plane of a and b.", "The first three moduli are a polycrystal's, as Hill's means of Reuss's and Voigt's bounds, and they give the sound speeds and the Debye temperature. The hydrostatic bulk modulus is a single crystal's, in the limit of zero pressure. The minimum conductivity is Cahill's estimate of what vibrations alone would carry in the same solid fully disordered, at high temperature, and isn't the crystal's.", "An elastically stable crystal can still have unstable vibrations."], "structure": {"cell": {"a": 8.378, "c": 5.26}, "sites": [["Sr", "2a", 0, 0, 0], ["La", "8h", 0.1967, 0.3998, 0], ["O", "2b", 0, 0, 0.5], ["N", "8h", 0.1035, 0.6848, 0]], "relaxed_in": "r²SCAN", "starting_structure": "a calculated one, made by putting other elements into a structure from the Materials Project or the Crystallography Open Database and relaxing it with the learned potential PET-OMat"}, "values": {"bulk_modulus_GPa": 117, "shear_modulus_GPa": 64.7, "young_modulus_GPa": 164, "poisson_ratio": 0.27, "elastically_stable": true, "elastic_constants_GPa": {"C11": 194, "C12": 75.2, "C13": 78.5, "C33": 204, "C44": 68.3, "C66": 68.3, "C16": -3.8}, "density_g_per_cm3": 6.43, "hydrostatic_bulk_modulus_GPa": 117, "bulk_modulus_bounds_GPa": [117, 117], "shear_modulus_bounds_GPa": [64.5, 64.9], "universal_anisotropy_index": 0.03, "bulk_over_shear_modulus": 1.81, "young_moduli_along_x_y_z_GPa": [151, 151, 158], "linear_compressibilities_along_x_y_z_per_TPa": [2.95, 2.95, 2.63], "longitudinal_sound_speed_km_per_s": 5.62, "transverse_sound_speed_km_per_s": 3.17, "mean_sound_speed_km_per_s": 3.53, "debye_temperature_K": 397, "minimum_lattice_thermal_conductivity_W_per_m_K": 0.95}, "ground_state": {"method": "r²SCAN", "program": "dft", "energy_above_hull_meV_per_atom": 20, "magnetic_order": "none"}, "notes_on_the_results": {"notes": ["The remaining notes are on the crystal's structure and ground state.", "At its size, the gap in r²SCAN is typically 20 to 40% too narrow, by our tests, and can be under half the real one."]}, "run_times": {"this_property": ["r²SCAN relaxation in a fixed cell for the elastic constants, 4 runs (10 atoms, 320 k-points): from 22 s to 38 s (both of those: 4 steps) on 16 vCPUs (AMD EPYC), summing to 2.0 min."]}}